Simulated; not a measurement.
{"property": "adsorption energy", "adsorbate": "SiH4", "adsorbate_name": "silane", "adsorbate_formula": "H4Si", "surface": "bare monoclinic HfO₂(001)", "series": ["Adsorption of the hydrides of Si, P, S and Cl on bare monoclinic HfO₂(001), changing the element", "Adsorption of the methylsilanes on bare monoclinic HfO₂(001), changing the number of methyl groups", "Adsorption of the dimethylaminosilanes on bare monoclinic HfO₂(001), changing the number of amino groups", "Adsorption of the compounds SiX4 on bare monoclinic HfO₂(001), changing the ligands", "Adsorption of the compounds MH4 on bare monoclinic HfO₂(001), changing the central atom M", "Adsorption of SiH4 on bare HfO₂, changing its form and face", "Adsorption of SiH4 on monoclinic HfO₂(001), changing how the surface is ended"], "definition": "The energy of the slab with one adsorbate, less those of the relaxed clean slab and the free adsorbate, so that a negative one means binding. It has no zero-point, thermal or spin–orbit term.", "method": "Plane-wave PAW DFT, with a dipole correction and Gaussian smearing of 0.01 eV, extrapolated to none. r²SCAN+rVV10 relaxed the slabs at a cutoff of 570 eV with the Γ point. rev-vdW-DF2, RPBE-D3, HSE06-D3 and ωB97M-V are self-consistent single points on those structures, at 510 eV (570 for ωB97M-V). D3 is the dftd3 library's, with zero damping for RPBE and Becke–Johnson damping for HSE06. The free adsorbate is in a box, at Γ. The DFT code's cutoffs are the middle of a smooth edge, and its single points have its search for lower electronic states. The slab's runs have no spin, and that with the adsorbate was tested for a magnetic state.", "slab": "The slab was cut from the bulk crystal, with 4 trilayers, of which the lowest is held. Its back is bare and relaxed. Its cell has 64 O and 32 Hf, and one adsorbate on one side, which is 0.95 per nm².", "search": "The learned potential PET-MAD with D3 proposed poses from 80 starts and 48 further moves, and a second search proposed other sites for a product. DFT took a few steps in 10 trials, and went on to relax 2. The search was for the whole molecule, and didn't look for its reactions, whose products may lie much lower. Starts were put in contact, so a barrier may lie between the gas and a structure here.", "known_errors": "Against 25 measured energies of small molecules on bare MgO, TiO₂ and ZnO, r²SCAN+rVV10 passed our check. It missed them by 0.12 eV on average (20% of their mean), always binding too strongly, and changes between like cases by 0.08 eV (23%). The other methods' errors in the energies were 9% in rev-vdW-DF2, 17% in RPBE-D3, 24% in HSE06-D3 and 19% in ωB97M-V. None of those adsorbates had Si, so this case counts as unchecked. In 76 adsorptions of molecules on silicon and, less often, its oxide and nitride, mostly weak ones, the mean differences from our values corrected to CCSD(T) were 8% (0.05 eV) for r²SCAN+rVV10, 10% for rev-vdW-DF2, 12% for ωB97M-V, 15% for RPBE-D3 and 17% for HSE06-D3. In 70 random cases, two searches that were at least as thorough as this one differed by over 0.05 eV in five (by up to 1.2 eV, or about 50%), and in a sixth only one of them found a minimum with the molecule whole. So a lower structure is missed in a few per cent or more. In 25 cases, 1.3 to 2 times the area moved the energy by 0.02 eV on average (1%), and 0.19 at most. In 27 cases on nine crystalline faces, a slab half as thick again moved it by 0.01 eV on average (1%) and 0.08 at most, but on rutile TiO₂(110) the thickness moved it by up to 0.3 eV (12%).", "notes": ["The energies here count from a higher, metastable form."], "adsorption_energy_eV": {"r²SCAN+rVV10": -1.62, "rev-vdW-DF2": -1.21, "RPBE-D3": -0.99, "HSE06-D3": -1.75, "ωB97M-V": -1.51}, "agreement": "The 5 functionals agree on the sign. They span 0.76 eV, or 47% of r²SCAN+rVV10's value.", "lower_product_from_another_start": {"about": "So in r²SCAN+rVV10 the whole adsorbate is at best metastable. The barrier to this wasn't calculated and may be high, and other products may lie lower.", "binding": "It is split into SiH3 (bonded to the surface's Hf and O) and H (bonded to the surface's Hf). Within the adsorbate 1 Si–H bond opened. Within the slab 1 Hf–O bond opened and 1 Hf–O bond formed.", "energy_from_the_same_zero_eV": {"r²SCAN+rVV10": -1.99, "rev-vdW-DF2": -1.61, "RPBE-D3": -1.33, "HSE06-D3": -2.14, "ωB97M-V": -2.03}}, "in_r²SCAN+rVV10": {"geometry": {"about": "A bond here is a distance within 0.4 Å of the sum of two covalent radii, or 0.3 Å with H.", "binding": "Its Si is bonded to 1 Hf and 1 O of the surface; 3 of its H are each bonded to 1 Hf of the surface. Within the slab 1 Hf–O bond opened and 1 Hf–O bond formed.", "bonds_to_the_surface": {"adsorbate Si (which had bonds to 4 H) to surface O (which had bonds to 2 Hf)": {"ang": [1.68], "bond_index_ICOBI": [0.68]}, "adsorbate H (which had bonds to 1 Si) to surface Hf (which had bonds to 5 O)": {"ang": [2.05, 2.08], "bond_index_ICOBI": [0.3, 0.27]}, "adsorbate Si (which had bonds to 4 H) to surface Hf (which had bonds to 5 O)": {"ang": [2.93], "bond_index_ICOBI": [0.19]}, "adsorbate H (which had bonds to 1 Si) to surface Hf (which had bonds to 6 O)": {"ang": [2.2], "bond_index_ICOBI": [0.17]}}, "height_of_its_lowest_Si_over_the_outermost_O_ang": 0.9, "its_most_changed_bonds_free_and_adsorbed_ang": {"Si–H": [[1.481, 1.661], [1.481, 1.587], [1.481, 1.563], [1.481, 1.472]]}, "largest_move_in_the_slab_but_for_H_ang": {"O": 1.71}, "shortest_distance_to_its_periodic_images_ang": 7.33}, "parts_of_the_energy_eV": {"straining_the_slab": 1.37, "straining_the_adsorbate": 2.09, "joining_the_two_in_those_shapes": -5.08}, "rVV10's_term_within_the_whole_eV": -0.29, "bader_charges_e": {"net_on_the_adsorbate's_atoms": 0.22, "at_its_closest_bonds_before_and_after": {"surface O (which had bonds to 2 Hf)": [-1.32, -1.52], "adsorbate Si (which had bonds to 4 H)": [2.77, 2.93], "surface Hf (which had bonds to 5 O)": [2.65, 2.53], "adsorbate H (which had bonds to 1 Si)": [-0.69, -0.67]}}, "dipole_of_the_free_adsorbate_debye": 0.0, "shift_of_the_vacuum_level_on_adsorption_eV": -0.1, "vibrations": {"about": "Harmonic and unscaled. The slab is fixed but for atoms bonded to the adsorbate (unless 6.5 or more times as heavy as their partner), so some modes are partly the slab's. The zero-point change is with all of it fixed. The adsorbed list has only modes with over 12% of their kinetic energy on the adsorbate, so it may lack the Si–O stretching against the surface, in which mostly the slab's lighter atom moves. Modes against the surface are rough, and those under 100 cm⁻¹ aren't listed.", "free_per_cm": [2243, 2243, 2242, 2233, 977, 977, 908, 907, 907], "adsorbed_per_cm": [2280, 1851, 1771, 1465, 1432, 1175, 1099, 978, 937, 784, 745, 590, 459, 404, 284, 268, 214, 194, 160, 150], "change_of_zero_point_energy_on_adsorption_eV": 0.12}, "structure": {"about": "In Å, from the slab's nearest atom, with z along the outward normal.", "cell_ang": [[10.179, 0.0, 0.0], [0.0, 10.368, 0.0], [0.0, 0.0, 27.0]], "adsorbate": ["Si -1.48 -0.03 0.80", "H -3.09 -0.15 0.43", "H -1.56 -1.56 0.48", "H -1.47 0.02 2.27", "H -1.77 1.48 0.42"], "nearest_atoms_of_the_slab": ["O 0.00 0.00 0.00", "Hf -3.42 1.42 -0.84", "Hf -0.15 -1.75 -1.19", "O -2.04 2.55 -1.68", "O -1.87 -2.72 -1.69", "O -4.05 -0.21 -1.97", "O 0.64 2.69 -0.03", "O 0.83 -3.04 -0.04", "O -4.46 -2.66 -0.04", "Hf -0.58 3.83 -1.10", "O -4.60 2.60 0.06", "Hf -5.61 -1.36 -1.13", "Hf -3.23 -3.93 -0.93", "O -1.28 -0.55 -2.80", "Hf 1.68 1.16 -0.86", "O -1.79 -5.21 -0.25", "O -6.85 -0.04 -0.33"]}}, "orbital_levels_from_the_vacuum_eV": {"about": "A thin slab's edges differ from a thick crystal's, and may be those of either face. An empty level within 1.2 eV of the vacuum is left out.", "r²SCAN+rVV10": {"clean_slab_over_the_whole_zone": {"highest_filled": -7.39, "lowest_empty": -3.16}, "free_adsorbate": {"highest_filled": -8.83}, "with_the_adsorbate_on_the_mesh": {"highest_filled": -7.28, "lowest_empty": -3.1, "shares_of_those_on_the_adsorbate": [0.03, 0.42]}}, "HSE06": {"clean_slab_over_the_whole_zone": {"highest_filled": -8.09, "lowest_empty": -2.76}, "free_adsorbate": {"highest_filled": -9.45}, "with_the_adsorbate_on_the_mesh": {"highest_filled": -7.95, "lowest_empty": -2.74, "shares_of_those_on_the_adsorbate": [0.28, 0.44]}}}, "runs_below": "They are those on the slab with its adsorbate, and any that ran out of memory. The references' had like inputs, and are left out with their warnings. The first steps were stopped after six on purpose, which the DFT code can call a failure.", "run_times": ["search for poses with the learned potential PET-MAD-S 1.6.0 and D3 (101 atoms): 1,058 s on 16 vCPUs (AMD EPYC).", "r²SCAN+rVV10 first steps from several poses in the DFT code, 3 runs (101 atoms): 181 to 516 s each on 8 vCPUs (AMD EPYC).", "r²SCAN+rVV10 relaxation (101 atoms): 115 s on 8 vCPUs (AMD EPYC).", "relaxations with a learned potential, and not DFT (101 atoms): 29 s on one shared H100.", "r²SCAN+rVV10 forces at displaced structures, for vibrations, in the DFT code (101 atoms): 1,013 s on 8 vCPUs (AMD EPYC).", "r²SCAN+rVV10 single point, 2 runs (101 atoms): 137 to 310 s each on 8 vCPUs (AMD EPYC).", "rev-vdW-DF2 and RPBE single points, 2 runs (101 atoms): 55 to 58 s each on 8 vCPUs (AMD EPYC).", "HSE06 single point, 2 runs (101 atoms): 13 s each on one H200.", "ωB97M-V single point, 2 runs (101 atoms): 24 to 26 s each on one H200."]}